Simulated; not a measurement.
{"formula": "C14H24Cl12MnN8Nb6", "space_group": "Fm-3m", "property": "refractive index and optical absorption", "method": {"name": "r²SCAN+rVV10 by independent particles, moved to HSE06's gap, without excitons, local fields, phonons or spin–orbit coupling", "program": "dft", "known_error": "We have no test on magnets, and in our tests on 54 other crystals with direct gaps over 1.2 eV, it missed the refractive index measured below the gap by 3% on average."}, "notes": ["In a magnet one shift for all transitions is crude, and those within an ion's own shell, which colour many such crystals, are missing.", "The onsets share the error of HSE06's gap. In our tests on 44 magnetic insulators of 3d metals, HSE06 missed the measured gap, mostly an edge of absorption, by 0.7 eV on average, and was usually too wide.", "The remaining notes are on the crystal's structure and ground state.", "Without a U, the gap in r²SCAN+rVV10 of a compound with moments on an open d shell can be several times too narrow.", "r²SCAN+rVV10 can choose the wrong magnetic order, or give one to a crystal that really has none."], "caution": "Some of these results are doubtful; see the notes after them.", "structure": {"cell": {"a": 15.365}, "sites": [["Mn", "4a", 0, 0, 0], ["Nb", "24e", 0.3654, 0, 0], ["C", "24e", 0.219, 0, 0], ["C", "32f", 0.1938, 0.1938, 0.1938], ["N", "8c", 0.25, 0.25, 0.25], ["N", "24e", 0.1435, 0, 0], ["H", "96k", 0.1533, 0.1533, 0.2355], ["Cl", "48i", 0.5, 0.1593, 0.1593]], "relaxed_in": "r²SCAN+rVV10", "starting_structure": "a measured one from the Crystallography Open Database"}, "values": {"refractive_index_at_long_wavelengths": 2.16, "electronic_permittivity": 4.65, "refractive_index_at_589_nm": 1.87, "abbe_number": null, "onset_of_direct_absorption_at_1_per_μm_eV": 1.95, "onset_above_band_gap_eV": 0.34, "onset_of_direct_absorption_at_10_per_μm_eV": 1.99, "direct_absorption_at_589_nm_per_μm": 63, "efficiency_of_an_ideal_solar_cell_0.5_μm_thick_by_direct_absorption_percent": 9.5}, "ground_state": {"method": "r²SCAN+rVV10", "program": "dft", "energy_above_hull_meV_per_atom": 258, "magnetic_order": "ferromagnetic", "kind_of_order_is_decided_in_this_method": false}, "notes_on_the_results": {"notes": ["Every transition is moved up by 0.72 eV, which makes the least direct gap 1.65 eV, as in HSE06. The band gap in HSE06 is 1.61 eV, and without phonons nothing is absorbed between the two.", "The transition across r²SCAN+rVV10's least direct gap, at X, is forbidden or nearly so: its Kane energy 2|p|²/m is under 0.01 eV. The first transition at that point whose mean Kane energy is 1 eV or more lies 0.41 eV higher.", "Direct absorption that is under 1 per μm, but can still matter in a thick piece, begins at the least direct gap of 1.65 eV.", "Up to 9 eV, the mean ε₂, smoothed by 0.1 eV, has 8 peaks, of which the lowest in energy and the most prominent are 7.4 at 2.1 eV, 7.3 at 3.6 eV, 5.8 at 4.8 eV and 4.6 at 5.7 eV.", "Light of 589 nm lies above the direct gap, so the index there is the real part of a complex one, which we haven't tested and which can change fast with the wavelength. The index doesn't rise from 656 nm to 486, where it is 2.91 and 1.95, so it has no Abbe number.", "Sunlight (AM1.5G) offers 25.0 mA/cm² above the band gap of 1.61 eV, of which a film 500 nm thick on a mirror, with no reflection at its front, absorbs 8.1. With only the radiative loss of a perfect absorber with that gap, a film's efficiency would be 9.5%.", "The remaining notes are on the crystal's structure and ground state.", "The magnetic order is undecided, since the lowest states are too close to rank with confidence. The spins lie 10.9 Å or more apart and hardly couple, so they would be paramagnetic at all but the lowest temperatures."]}, "run_times": {"this_property": ["HSE06 single point with band energies (65 atoms, 2×2×2 k-mesh, bands at 1 k-point, spin-polarised): 38 s on 32 vCPUs (AMD EPYC).", "r²SCAN+rVV10 single point with independent-particle optics (65 atoms, 4×4×4 k-mesh, 379 bands, k·p interpolation between the k-points, spin-polarised): 99 s on 16 vCPUs (AMD EPYC).", "r²SCAN+rVV10 single point with independent-particle optics (65 atoms, 4×4×4 k-mesh, 1 k-point for the optics, 117 empty bands, spin-polarised): 90 s on 16 vCPUs (AMD EPYC).", "Together these used 71 vCPU-minutes."]}}